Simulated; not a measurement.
{"formula": "Er2SiO5", "space_group": "C2/c", "property": "orbital make-up of the electronic states", "method": {"name": "r²SCAN, with Löwdin's projections of the states", "program": "our DFT code", "known_error": "In our tests on 61 crystals, our DFT code and VASP agreed within 0.05 eV on a centre and 1 point on a share nine times in ten, but another choice of orbitals often changes a share by 10 to 60% of itself, and typically moves a centre by 0.1 eV, or by 0.3 for an early metal's d and 0.7 for a metal's p."}, "notes": ["Our DFT code projects the states on free atoms' orbitals, made orthogonal by Löwdin's method, and our own script averages over energy, so counts and shares are approximate.", "A shell's centre is the mean energy of the middle 80% of its filled states, over all its element's atoms, and its marks are the means around their 10% and 90% points. Its count includes its share of the bonds, so a formally empty shell has one too.", "What a shell has below the lowest energy that is counted, as in the 2s bands of N, O and F, is left out, so its count can be short.", "Energies are from the valence-band top, and states are counted down to −12 eV. A shell may have gaps between its marks, so its centre is a mean and needn't be a level. Weight in a distant band can pull a mark far out, and the centre too.", "The shares of the highest filled and the lowest empty state are means over any states that are degenerate with them. Those within 0.3 eV can differ, since a flatter band nearby can outweigh that state.", "The d shell of Er is wide enough to take in part of the neighbours' states, so its weight in the filled states can be too high.", "The remaining notes are on the crystal's structure and ground state.", "Er is calculated as trivalent, with its 4f electrons held in the core, so their moment and levels are left out. Its PAW file is pslibrary's, regenerated with an added f projector that was set by agreement with VASP.", "The gap in r²SCAN is usually too narrow, but the 4f levels that are left out, above all Pr's and Tb's, can really lie inside a wide gap, and make the real one narrower still."], "caution": "Some of these results are doubtful; see the notes after them.", "structure": {"cell": {"a": 14.332, "b": 6.659, "c": 10.281, "beta": 122.24}, "sites": [["Er", "8f", 0.0365, 0.244, 0.465], ["Er", "8f", 0.1405, 0.1255, 0.835], ["Si", "8f", 0.1819, 0.4083, 0.3079], ["O", "8f", 0.0182, 0.0968, 0.8983], ["O", "8f", 0.0888, 0.4982, 0.1404], ["O", "8f", 0.1188, 0.2102, 0.3206], ["O", "8f", 0.2012, 0.4318, 0.9396], ["O", "8f", 0.2025, 0.1478, 0.675]], "relaxed_in": "r²SCAN", "starting_structure": "a calculated one from the Materials Project"}, "values": {"filled_shells": {"Er 5d": {"electrons_per_atom": 1.2, "centre_eV": -2.47, "lower_mark_eV": -4.6, "upper_mark_eV": -0.8}, "Si 3p": {"electrons_per_atom": 0.9, "centre_eV": -3.88, "lower_mark_eV": -4.5, "upper_mark_eV": -2.1}, "O 2p": {"electrons_per_atom": 5.0, "centre_eV": -2.05, "lower_mark_eV": -4.5, "upper_mark_eV": -0.5}}, "shares_within_0.3_eV_of_the_valence_band_top_percent": {"O 2p": 94, "Er 5d": 4, "the rest": 2}, "shares_within_0.3_eV_of_the_conduction_band_bottom_percent": {"Er 5d": 20, "O 2p": 5, "Si 3p": 1, "the rest": 75}, "shares_of_the_highest_filled_state_percent": {"O 2p": 93, "Er 5d": 5, "the rest": 2}, "shares_of_the_lowest_empty_state_percent": {"Er 5d": 15, "O 2p": 3, "the rest": 81}}, "ground_state": {"method": "r²SCAN", "program": "our DFT code", "energy_above_hull_meV_per_atom": 0, "magnetic_order_without_4f_moments": "none"}, "notes_on_the_results": {"notes": ["The rest of the states lies in shells that aren't named, such as most elements' outer s, or in no orbital, as between the atoms. At the conduction-band bottom it is so large that the named shells are a poor description. Most metals' empty p shells aren't projected on, so their neighbours' counts and shares take in part of that weight."]}, "run_times": {"this_property": ["Our DFT code, r²SCAN single point with density of states (32 atoms, 5×5×5 k-mesh, 10×10×10 k-mesh for the density of states): 2.7 min on 16 vCPUs (AMD EPYC)."]}}